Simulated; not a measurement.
{"formula": "ZnFeSi2O6", "space_group": "C2/c", "property": "effective masses", "method": {"name": "r²SCAN+U without spin–orbit coupling or phonons, as the bare bands' conductivity masses, averaged over each edge's carriers at 300 K", "program": "The DFT code and BoltzTraP2 26.3.1"}, "notes": ["A carrier's mass is the harmonic mean over directions.", "The distance to the next band is the least at one k-point, among the states within 0.1 eV of the edge.", "The moments are held in their order, which a real crystal may have lost at 300 K. Another order, even of nearly the same energy, can halve or double a heavy mass.", "Values are capped at 50 mₑ. A heavier mass is only rough, and the interpolation's noise can make it far too light.", "These masses can depend strongly on the U, and with the same U two codes differed by a quarter in one of our tests. Real carriers in such a crystal may hop as small polarons, which are left out.", "The remaining notes are on the crystal's structure and ground state.", "In our tests on oxides, the gap in r²SCAN with a U missed measured ones by 0.5 eV on average, and was about as often too wide as too narrow.", "r²SCAN+U can choose the wrong magnetic order, or give one to a crystal that really has none."], "caution": "Some of these results are doubtful; see the notes after them.", "structure": {"cell": {"a": 9.813, "b": 9.372, "c": 5.294, "beta": 111.43}, "sites": [["Zn", "4e", 0, 0.236, 0.25], ["Fe", "4e", 0, 0.8976, 0.25], ["Si", "8f", 0.196, 0.416, 0.7282], ["O", "8f", 0.1196, 0.2644, 0.6213], ["O", "8f", 0.1249, 0.0876, 0.1497], ["O", "8f", 0.1453, 0.4734, 0.9716]], "relaxed_in": "r²SCAN+U (U = 2.5 eV on Fe)", "starting_structure": "a calculated one from the Materials Project"}, "values": {"electron_mass_mₑ": 0.47, "electron_masses_by_direction_mₑ": {"at 11° from the normal to the ab plane": 0.43, "along b": 0.48, "at 11° from a": 0.52}, "electron_density_of_states_mass_mₑ": 0.47, "effective_density_of_conduction_states_at_300_K_per_cm3": 8e+18, "distance_to_the_next_conduction_band_of_its_spin_eV": 0.83, "hole_mass_mₑ": "over 50", "hole_masses_by_direction_mₑ": {"along c": 22, "along b": "over 50", "normal to the bc plane": "over 50"}, "hole_density_of_states_mass_mₑ": 17, "effective_density_of_valence_states_at_300_K_per_cm3": 1.7e+21, "distance_to_the_next_valence_band_of_its_spin_eV": 0.0}, "ground_state": {"method": "r²SCAN+U", "program": "dft", "energy_above_hull_meV_per_atom": 13, "magnetic_order": "antiferromagnetic"}, "notes_on_the_results": {"notes": ["Holes: 22.0 mₑ along c, 130 along b and 2800 normal to the bc plane, with a harmonic mean of 56. Their density-of-states mass, with all bands and valleys, is 16.9 mₑ. At the edge's own wavevector, the next band of its spin lies 0.14 eV lower. Among the states within 0.1 eV of the edge, that vertical distance falls to zero.", "The magnetic cell is twice as large as the crystal's primitive cell. That folds the bands, so the next band can be the same one, brought from another wavevector."], "on_the_method": {"known_error": "We have no test on magnets or on bands as narrow as its holes', whose masses depend strongly on the functional and the U, and whose real carriers often hop as small polarons."}}, "run_times": {"this_property": ["r²SCAN+U single point with band energies, 5 runs (40 atoms, 84 k-points, spin-polarised): from 46 s (bands at 48 k-points) to 2.6 min (bands at 320 k-points) on 16 vCPUs (AMD EPYC), summing to 8.3 min.", "BoltzTraP2, band interpolation and Boltzmann transport (40 atoms, 6 bands, 249 irreducible k-points): 4 s on 4 vCPUs (Intel Xeon).", "Together these used 2.2 vCPU-hours."]}}